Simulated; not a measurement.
{"formula": "Sm2MnGa6", "space_group": "Fm-3m", "property": "plasma frequency and Fermi velocity", "method": {"name": "r²SCAN", "program": "Our DFT code and BoltzTraP2 26.3.1", "known_error": "In our tests on 28 metals, its plasma frequencies missed the measured ones by 13% in the median and were mostly too high, most of all in the magnets Fe and FeSn, at 1.7 and 2.6 times the measured."}, "notes": ["BoltzTraP2 interpolated the bands from 120 irreducible k-points. The sums over the Fermi surface are at 300 K, without spin–orbit coupling. The plasma frequency is Drude's, unscreened. All electrons are taken to have one mean free path λ, which isn't calculated. Correlations that make electrons heavier are left out.", "These are the figures of the magnetic order that is given, and can change much with that order.", "The remaining notes are on the crystal's structure and ground state.", "Sm is calculated as trivalent, with its 4f electrons held in the core, so their moment and levels are left out. Its PAW file is pslibrary's, regenerated with an added f projector that was set by agreement with VASP.", "r²SCAN can give a metal moments that are too large, or that the real one lacks, and can choose the wrong order."], "values": {"plasma_frequency_eV": 4.37, "rms_fermi_velocity_1e5_m_per_s": 7.35, "resistivity_times_mean_free_path_1e-16_ohm_m2": 20.0, "spin_polarisation_of_current_percent": -19}, "structure": {"cell": {"a": 8.806}, "sites": [["Sm", "8c", 0.25, 0.25, 0.25], ["Mn", "4a", 0, 0, 0], ["Ga", "24e", 0.2842, 0, 0]], "relaxed_in": "r²SCAN", "starting_structure": "a calculated one from the Materials Project"}, "ground_state": {"method": "r²SCAN", "program": "our DFT code", "energy_above_hull_meV_per_atom": 0, "magnetic_order_without_4f_moments": "ferromagnetic"}, "notes_on_the_results": {"notes": ["The mean plasma frequency is 2.79 eV for the majority spin and 3.37 eV for the minority spin, which add in squares. In these sums the two spins have 0.13 and 0.13 states per eV and atom, with root-mean-square velocities of 6.55 and 8.11 × 10⁵ m/s. With one relaxation time, the current's spin polarisation is 19%, in favour of the minority spin."]}, "run_times": {"this_property": ["Our DFT code, r²SCAN single point with band energies (9 atoms, 8×8×8 k-mesh, bands at 22 k-points, spin-polarised): 15 s on 4 vCPUs (AMD EPYC).", "Our DFT code, r²SCAN single point with band energies, 4 runs (9 atoms, 8×8×8 k-mesh, spin-polarised): from 8 s (bands at 120 k-points) to 26 s (bands at 320 k-points) on 16 vCPUs (AMD EPYC), summing to 66 s.", "BoltzTraP2, band interpolation and Boltzmann transport, 3 runs (9 atoms, 6 bands): from 13 s (22 irreducible k-points) to 15 s (56 irreducible k-points) on 4 vCPUs (AMD EPYC), summing to 42 s.", "Together these used 21 vCPU-minutes."]}}